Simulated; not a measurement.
{"formula": "MoMnAlC", "space_group": "P-3m1", "property": "magnetic ground state among collinear orders", "method": {"name": "r²SCAN", "program": "dft", "known_error": "On metals of V to Ni other than oxides and halides in our tests, it told rightly whether a magnet has a net moment or is an antiferromagnet in 82 of 96, made strong magnets' net moments 14% too large on average, and gave moments to 13 of 22 that have no magnetic order. Its competing phases and elements may have used any of our builds. Put on one zero, their energies agreed within 0.13 meV per atom in nine of ten, but about one magnetic run in fifty ended in another state."}, "notes": ["The moments are spins alone, and a site's is that within a sphere whose radius is about 0.4 of its atom's shortest bond.", "A label such as C2 counts that element's sites, in the structure's order.", "Plain r²SCAN's moments in the antiferromagnetic metals that we tested were about right where the measured ones are large, but 1 to 2 μB too high where those are about 2 μB or less. Plain r²SCAN also gives moments, small or large, to many metals that have no magnetic order."], "caution": "Some of these results are doubtful; see the notes after them.", "values": {"magnetic_order": "antiferromagnetic", "kind_of_order_is_decided_in_this_method": true, "net_moment_μB_per_formula_unit": 0.0, "site_moments_μB": {"Mn": [2.37, -2.37], "Al": [0.06, -0.06], "C2": [0.28, -0.28]}, "list_of_orders": [{"order": "the ground state's order (spins opposed in none of the Mn–Mn pairs at 2.70 Å and all at 11.13 Å)", "energy_meV_per_magnetic_atom": -4.2}, {"order": "parallel spins", "energy_meV_per_magnetic_atom": 0}, {"order": "spins opposed in all of the Mn–Mn pairs at 2.70 Å and none at 11.13 Å", "energy_meV_per_magnetic_atom": 65}, {"order": "spins opposed in all of the Mn–Mn pairs at 2.70 Å and all at 11.13 Å", "energy_meV_per_magnetic_atom": 69}]}, "structure": {"cell": {"a": 2.944, "c": 13.092}, "sites": [["Mo", "2d", "1/3", "2/3", 0.0954], ["Mn", "2d", "1/3", "2/3", 0.42], ["Al", "2d", "1/3", "2/3", 0.7405], ["C", "1a", 0, 0, 0], ["C", "1b", 0, 0, 0.5]], "relaxed_in": "r²SCAN", "starting_structure": "a calculated one from the Open Quantum Materials Database"}, "ground_state": {"method": "r²SCAN", "program": "dft", "energy_above_hull_meV_per_atom": 54}, "notes_on_the_results": {"notes": ["By their coarse meshes of k-points, the list's energies can be several meV off.", "Spins are parallel out to 10.61 Å, and opposed in all of the Mn–Mn pairs at 11.13 Å and in none at 11.34 Å. The spins form (001) layers 2.1 to 11.0 Å apart, two up and two down.", "This is the lowest state found from 17 collinear starts. The list's distances and energies, per Mn, are from rougher runs with fewer k-points, on the structure relaxed from parallel spins. With the full k-points, and relaxed only where that promised a gain, this state lies 4.5 meV per Mn below parallel spins. Relaxing this order promised next to no gain, so its structure is the one to which the parallel start relaxed. The list leaves out further states, from +94 up."]}}